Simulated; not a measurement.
{"formula": "CaYGa2Al2", "space_group": "P-3m1", "property": "optical response and colour of a metal", "method": {"name": "r²SCAN", "program": "dft", "known_error": "In our tests on 21 metals, its reflectance near 633 nm missed the measured one by 4 percentage points in the median, but by 19 to 28 in copper, TiN and AuAl₂, and in an earlier test by 38 in VN."}, "notes": ["The spectrum is that of independent particles, without local fields or spin–orbit coupling. The free electrons' damping isn't calculated, but taken as 0.1 eV. The transitions between bands are smeared by 0.1 eV, and their lifetimes, which would smooth peaks and dips, are left out.", "A reflectance is a flat surface's at normal incidence, and the colour is that of its mirror reflection in daylight. They and ε are means over polarisations. The film is free-standing and has that mean ε, and the sunlight is AM1.5G. The sphere is far smaller than the wavelength, and a value for a range is a mean over photon energy. The dip is the lowest clear local minimum from 390 to 750 nm, and its place is only rough.", "The lowest plasmon is taken as the first energy at which ε₁ rises through zero with an ε₂ under 2, or under 5 if that zero is sharp. The strongest peak of energy loss can lie far higher. Over 8 eV ε₁ often grazes zero, so the plasmon can be many eV wide, and another zero could have counted. Its energy hasn't been tested against measurement."], "values": {"unscreened_plasma_energy_of_free_electrons_eV": 3.54, "least_unscreened_plasma_energy_over_polarisations_eV": 2.48, "polarisation_of_plasmon_and_onset": "across c", "lowest_plasmon_eV": 13.29, "interband_onset_eV": null, "reflectance_percent": {"450 nm": 38, "550 nm": 49, "633 nm": 45, "650 nm": 44}, "permittivity_at_633_nm": {"ε1": 2.3, "ε2": 16}, "dip_in_reflectance": {"wavelength_nm": 470, "reflectance_percent": 35}, "interband_ε2": {"0.5 eV": 20, "0.75 eV": 32, "1 eV": 20, "1.25 eV": 22, "1.5 eV": 22, "2 eV": 16, "3 eV": 14, "5 eV": 7.1}, "colour_CIELAB": {"L*": 74, "a*": -1, "b*": 10, "C*": 10}, "sunlight_absorbed_by_an_opaque_piece_percent": 50, "daylight_through_a_10_nm_film_percent": 33, "width_of_hyperbolic_range_eV": 0.0, "absorption_of_a_small_sphere_in_water_um2_per_um3": {"400 to 700 nm": 15, "700 to 1350 nm": 7.5}, "mean_interband_ε2_from_800_to_2500_nm": 23}, "structure": {"cell": {"a": 4.271, "c": 8.617}, "sites": [["Ca", "1a", 0, 0, 0], ["Y", "1b", 0, 0, 0.5], ["Ga", "2d", "1/3", "2/3", 0.2667], ["Al", "2d", "1/3", "2/3", 0.7365]], "relaxed_in": "r²SCAN", "starting_structure": "a calculated one from the Alexandria database"}, "ground_state": {"method": "r²SCAN", "program": "dft", "energy_above_hull_meV_per_atom": 49, "magnetic_order": "none"}, "notes_on_the_results": {"notes": ["The free electrons' plasma energy is 3.54 eV (4.0 across c and 2.5 along c). The plasmon is given for light polarised across c, where the crystal conducts best. That polarisation's ε₁ first rises through zero at 0.79 eV, but with an ε₂ of 21 that is too damped to count as a plasmon. The lowest zero that is sharp, or has little loss, is the plasmon at 13.29 eV.", "Up to 8 eV, the mean ε₂ of the transitions between bands has local peaks of 32 at 0.7 eV and 17 at 3.5 eV. For light polarised across c, the ε₂ of the transitions between bands is already over 1 at 0.3 eV, the lowest energy that is looked at, so no onset is given. A clear window, in which it stays under 1 just above the plasmon, is looked for only where the plasmon lies under 5 eV.", "At 633 nm, by axis, ε is 0.32 + 22i across c and 6.2 + 4.9i along c. Depending on the polarisation, it reflects 55% across c and 25% along c, a contrast of 29 points by the unrounded values.", "Between 0.5 and 5 eV, a small sphere of it in water absorbs with its most prominent peak at 2.46 eV, where its cross-section for each volume is 21 μm² per μm³ and ε is −0.05 + 9.9i for the polarisation that absorbs most. By 5 eV that cross-section has risen further, to 69. The sphere's plasmon needs ε₁ near −3.5 and a small ε₂.", "From 0.80 eV to 1.77 eV, ε₁ is negative for one polarisation and positive for another, and that is the widest of several such stretches. But to count as hyperbolic it has to be larger in size than ε₂ in both, and no such range is 0.05 eV wide. Within that stretch it comes nearest at 1.01 eV, where ε is 10 + 18i across c and −14 + 26i along c."]}, "run_times": {"this_property": ["r²SCAN single point with independent-particle optics (6 atoms, 500 k-points, 77 bands, k·p interpolation between the k-points): 53 s on 4 vCPUs (AMD EPYC)."]}}